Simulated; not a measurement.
{"formula": "CaCuGa5", "space_group": "P4/mmm", "property": "orbital make-up of the electronic states", "method": {"name": "r²SCAN, with Löwdin's projections of the states", "program": "our DFT code", "known_error": "In our tests on 61 crystals, our DFT code and VASP agreed within 0.05 eV on a centre and 1 point on a share nine times in ten, but another choice of orbitals often changes a share by 10 to 60% of itself, and typically moves a centre by 0.1 eV, or by 0.3 for an early metal's d and 0.7 for a metal's p."}, "notes": ["Our DFT code projects the states on free atoms' orbitals, made orthogonal by Löwdin's method, and our own script averages over energy, so counts and shares are approximate.", "A shell's centre is the mean energy of the middle 80% of its filled states, over all its element's atoms, and its marks are the means around their 10% and 90% points. Its count includes its share of the bonds, so a formally empty shell has one too.", "Energies are from the Fermi level, and states are counted down to −12 eV, or −17 for Ga 4s and Ga 4p. A shell may have gaps between its marks, so its centre is a mean and needn't be a level. Weight in a distant band can pull a mark far out, and the centre too.", "Densities of states are of both spins, and are converged to about 5%, except beside narrow peaks and in dips. Those at the Fermi level are averaged over about 0.1 eV, so beside a steep edge they take in its tail.", "The rest of the states lies in shells that aren't named, such as most elements' outer s, or in no orbital, as between the atoms. Most metals' empty p shells aren't projected on, so their neighbours' counts and shares take in part of that weight.", "The empty d shell of Ca is projected on for the shares, and not for the counts.", "The d shell of Ca is wide enough to take in part of the neighbours' states, so its weight at the Fermi level can be too high."], "structure": {"cell": {"a": 4.323, "c": 6.744}, "sites": [["Ca", "1a", 0, 0, 0], ["Cu", "1b", 0, 0, 0.5], ["Ga", "1c", 0.5, 0.5, 0], ["Ga", "4i", 0, 0.5, 0.3022]], "relaxed_in": "r²SCAN", "starting_structure": "a calculated one from the Alexandria database"}, "values": {"filled_shells": {"Cu 3d": {"electrons_per_atom": 9.6, "centre_eV": -4.07, "lower_mark_eV": -5.0, "upper_mark_eV": -3.0}, "Ga 4s": {"electrons_per_atom": 1.3, "centre_eV": -6.07, "lower_mark_eV": -9.4, "upper_mark_eV": -1.7}, "Ga 4p": {"electrons_per_atom": 2.1, "centre_eV": -3.47, "lower_mark_eV": -8.1, "upper_mark_eV": -0.7}}, "states_at_the_fermi_level_per_eV_per_atom": 0.35, "mean_states_per_eV_per_atom_in_ranges_from_the_fermi_level": {"−1.5 to 0 eV": 0.33, "−0.3 to 0 eV": 0.33, "0 to 0.3 eV": 0.35, "0 to 1.5 eV": 0.34}, "shares_at_the_fermi_level_percent": {"Ga 4p": 61, "Ga 4s": 18, "Ca 3d": 11, "Cu 3d": 6, "the rest": 4}, "states_at_the_fermi_level_per_eV_per_atom_of_its_element": {"Ca 3d": 0.28, "Cu 3d": 0.14, "Ga 4s": 0.091, "Ga 4p": 0.3}}, "ground_state": {"method": "r²SCAN", "program": "our DFT code", "energy_above_hull_meV_per_atom": 121, "magnetic_order": "none"}, "notes_on_the_results": {"notes": ["Within 1.5 eV of the Fermi level the density of states, per eV and atom and averaged over about 0.1 eV, is highest (0.38) at +1.10 eV. Within 1.5 eV of the Fermi level it is lowest (0.26) at +1.45 eV."]}, "run_times": {"this_property": ["Our DFT code, r²SCAN single point with density of states, 2 runs (7 atoms, 384 k-points, 2,250-point k-mesh for the density of states): 44 to 69 s each on 4 vCPUs (Intel Xeon).", "Of these, the runs added for the analysis of the shells (methods run: r²SCAN) used 4.6 vCPU-minutes.", "Of these, the runs added for the analysis of the Fermi level (methods run: r²SCAN) used 2.9 vCPU-minutes.", "A calculation may also rest on runs that weren't added for it."]}}